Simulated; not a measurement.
{"formula": "C18H14Te", "space_group": "C2/c", "property": "band gap", "method": {"name": "HSE06, without phonons or spin–orbit coupling, but for the values that name the coupling", "program": "dft", "known_error": ""}, "notes": ["The change that spin–orbit coupling makes to the gap is from HSE06 made self-consistent with it.", "Coordinates of k are in the reciprocal axes of the conventional cell."], "structure": {"cell": {"a": 25.355, "b": 4.868, "c": 11.205, "beta": 100.54}, "sites": [["C", "8f", 0.0436, 0.1687, 0.3564], ["C", "8f", 0.0716, 0.3428, 0.415], ["C", "8f", 0.1011, 0.3493, 0.0892], ["C", "8f", 0.1063, 0.4521, 0.975], ["C", "8f", 0.1366, 0.1528, 0.1463], ["C", "8f", 0.1475, 0.3488, 0.9192], ["C", "8f", 0.1779, 0.0516, 0.0917], ["C", "8f", 0.1825, 0.1521, 0.9772], ["C", "8f", 0.2161, 0.163, 0.6518], ["H", "8f", 0.0691, 0.4256, 0.1327], ["H", "8f", 0.1319, 0.0771, 0.2349], ["H", "8f", 0.1515, 0.4261, 0.8305], ["H", "8f", 0.2009, 0.3688, 0.6251], ["H", "8f", 0.2146, 0.0754, 0.9342], ["H", "8f", 0.2215, 0.151, 0.7504], ["H", "8f", 0.2554, 0.1421, 0.626], ["Te", "4e", 0, 0.882, 0.25]], "relaxed_in": "r²SCAN+rVV10", "starting_structure": "a measured one from the Crystallography Open Database"}, "values": {"band_gap_eV": 3.26, "gap_type": "indirect, but nearly direct", "valence_top_at": "zone-boundary point k = (1, 0, 0)", "conduction_bottom_at": "Γ", "least_direct_gap_eV": 3.27, "least_direct_gap_at": "Γ", "band_gap_with_spin_orbit_eV": 3.28, "least_direct_gap_with_spin_orbit_eV": 3.29}, "ground_state": {"method": "r²SCAN+rVV10", "program": "dft", "energy_above_hull_meV_per_atom": 285, "band_gap_eV": 2.53, "band_gap_with_spin_orbit_eV": 2.54, "magnetic_order": "none"}, "notes_on_the_results": {"notes": ["At their nearest, the two edges' k-points lie 0.25 Å⁻¹ apart."]}, "run_times": {"this_property": ["HSE06 single point with band energies, 2 runs (66 atoms): 31 s (10 k-points, bands at 2 k-points) and 48 s (15 k-points, bands at 7 k-points) on 32 vCPUs (Intel Xeon).", "HSE06+SOC single point with band energies (66 atoms, 10 k-points, bands at 2 k-points): 3.6 min on 32 vCPUs (Intel Xeon).", "Together these used 2.6 vCPU-hours."]}}